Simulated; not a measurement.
{"formula": "Ni2VSe3", "space_group": "P2_1/m", "property": "band gap", "method": {"name": "HSE06, without phonons or spin–orbit coupling", "program": "dft", "known_error": "In our tests HSE06 left no gap in two magnets that are measured to have one of about 1 eV or more."}, "notes": ["The calculation keeps the crystal's symmetry, so it could miss a gap that needs orbitals or charges to order, or atoms to pair.", "The remaining notes are on the crystal's structure and ground state.", "Without a U, r²SCAN+rVV10 can turn an insulating sulfide or selenide with moments into a metal, as r²SCAN did GaV₄S₈ in our tests, though most such metals had no gap in HSE06 either.", "r²SCAN+rVV10 can give a metal moments that are too large, or that the real one lacks, and can choose the wrong order."], "values": {"band_gap_eV": 0.0}, "structure": {"cell": {"a": 6.826, "b": 3.511, "c": 9.415, "beta": 103.95}, "sites": [["Ni", "2e", 0.0599, 0.25, 0.4304], ["Ni", "2e", 0.5948, 0.25, 0.0866], ["V", "2e", 0.216, 0.25, 0.7056], ["Se", "2e", 0.5667, 0.25, 0.8292], ["Se", "2e", 0.7186, 0.25, 0.4865], ["Se", "2e", 0.9469, 0.25, 0.1742]], "relaxed_in": "r²SCAN+rVV10", "starting_structure": "a calculated one from the Open Quantum Materials Database"}, "ground_state": {"method": "r²SCAN+rVV10", "program": "dft", "energy_above_hull_meV_per_atom": 52, "band_gap_eV": 0.0, "magnetic_order": "antiferromagnetic"}, "run_times": {"this_property": ["HSE06 single point with band energies, 2 runs (24 atoms, 42 k-points, bands at 13 k-points, spin-polarised): 2.9 to 3.3 min each on 32 vCPUs (AMD EPYC).", "PBEsol+U single point, 8 runs (24 atoms, 8 k-points, spin-polarised): 16 to 29 s each on 4 vCPUs (AMD EPYC), summing to 2.9 min.", "PBEsol+U search for the lowest filling of the orbitals (24 atoms, 8 k-points, spin-polarised, light settings): 73 s on 16 vCPUs (AMD EPYC).", "Together these used 3.8 vCPU-hours."]}}